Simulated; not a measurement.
{"subject": "Diffusion of one Ni adatom on Au(111) under 1.5% of biaxial compression", "series": ["Adatoms on Au(111) under 1.5% of biaxial compression, in which the adatom changes", "Ni adatoms on Au(111), under strain, in which the biaxial strain changes"], "substrate": "The cell has Au₆₄ and one adatom, in 11.42 × 11.42 Å at 60°, and is 22.6 Å high. It was cut from the fcc crystal (a = 4.101 Å in r²SCAN+rVV10), with close-packed rows along x, and its lowest 32 atoms are held. The clean slab was relaxed in each semilocal method, also from one random shake, which found nothing lower by over 0.02 eV. No other reconstruction was tried, whatever the real face does.", "method": {"r²SCAN+rVV10": "Plane-wave PAW in the DFT code, with a cutoff of 510 eV (the middle of a smooth one), 3 × 3 k-points centred on Γ, Gaussian smearing of 0.15 eV extrapolated to zero, and a dipole correction. Spin is collinear, with a free moment. Each site and saddle is converged to 0.03 eV/Å on DFT's own forces, and each saddle's DFT curvature along its path is negative or nearly zero, unless a doubt says otherwise. Forces had an SCF tolerance of 1e-6 eV an atom, which is looser than the default. Each energy had the default, and the program's search for lower electronic states.", "PBEsol": "Converged in the same way at its own lattice constant (-0.4%), with a cutoff of 420 eV. Its points began at r²SCAN+rVV10's, and it had no search of its own for other sites or paths.", "RPBE": "Converged in the same way at its own lattice constant (+2.4%), with a cutoff of 420 eV. Its points began at r²SCAN+rVV10's, and it had no search of its own for other sites or paths.", "search": "The learned potential PET-OMat-S v1.0.0, corrected to this case's 14 r²SCAN+rVV10 points, proposed the structures. From 6 unlike places it found 2 sites and traced 2 paths between sites, and 4 exchanges with one surface atom, of which DFT followed the lowest if it came within about 0.6 eV of the hops. Every energy here is DFT's, but which sites a saddle joins, and the stability of each point in other directions, rest on that corrected potential. An exchange that DFT didn't follow can still end far below the adatom's lowest site.", "left_out": "The energies have no zero-point or thermal part, and no spin–orbit coupling. The cell is neutral, and the surface has no defects but those named."}, "known_errors": ["No measurement on a strained, capped, alloyed or partly covered metal was compared. Against 87 measured barriers on flat faces, mostly of metals, r²SCAN+rVV10's median error is 26% (0.08 eV), more often too high than too low, which misses our mark of 20%. Between cases that share an adatom or a substrate and differ by over 0.1 eV, it has the right order in 169 of 186 pairs, with a mean error of 47% of the mean difference. The measurements have errors too, and those of different laboratories sometimes differ severalfold. On the 67 that all three have, the median errors are 25% in r²SCAN+rVV10, 26% in PBEsol and 19% in RPBE.", "Against 26 measured adsorption energies of metal atoms, nearly all on metals, r²SCAN+rVV10's median error is 26% (0.53 eV; always guessing the measured median gives 15%), and it binds too strongly in 21. That misses our mark of 10%.", "A harder search from other starts, begun on another potential, was made for 24 random cases of this sort. It changed none of 31 barriers by over 0.03 eV, and 2 more had a value in only one of the searches. Rearranged structures are only met by chance, and it met one over 0.1 eV below the usual search's lowest in 1 of those cases. In one its lowest site was 1.6 eV (20%) higher.", "In 15 random cases on flat metals, two more layers with a finer k-mesh and more vacuum changed barriers by a mean of 0.01 eV (2% of their mean size) and at most 0.03 eV, and adsorption energies by a mean of 0.04 eV (1% or less of their mean size) and at most 0.14 eV. In 1 case the larger cell gave no barrier. In one more the two cells' lowest sites were unlike structures, 2.8 eV apart.", "In 11 random cases on flat metals, a wider cell changed barriers by a mean of 0.01 eV (3% of their mean size) and at most 0.07 eV, and adsorption energies by a mean of 0.04 eV (1% of their mean size) and at most 0.11 eV. In one more the two cells' lowest sites were unlike structures, 1.1 eV apart."], "meanings": "An adsorption energy is from the clean slab and the free atom, and is negative where the atom binds. A barrier for hopping is the highest saddle on the lowest route that was found from the adatom's lowest site to a copy of it, less that site's energy. A structure counts as rearranged, and not as a site, if an atom of the slab has left its place, or if the adatom lies over 2 Å below where it would touch the slab from above (by covalent radii).", "energies_eV": {"barrier for hopping, in the easiest direction": {"r²SCAN+rVV10": 0.132, "PBEsol": 0.144, "RPBE": 0.098}, "adsorption energy": {"r²SCAN+rVV10": -2.986, "PBEsol": -3.495, "RPBE": -2.459}}, "agreement_between_methods": ["The barrier for hopping spans 0.046 eV among these 3 methods, or 37% of their mean size.", "The adsorption energy spans 1.036 eV among these 3 methods, or 35% of their mean size.", "They agree on the sign of each energy that more than one of them gives."], "rates_per_second": {"about": "At 25, 100, 250 and 400 °C, for crossing one copy of that saddle from the site that its barrier counts from, by transition-state theory with no tunnelling or recrossing. Every method takes r²SCAN+rVV10's prefactors, which treat the adatom alone, on a held slab, as a quantum harmonic oscillator. The prefactors haven't been checked against measurements, and an error of 0.1 eV in a barrier changes a rate 49-fold at 25 °C and 5.6-fold at 400 °C.", "hopping, in the easiest direction": {"prefactor": "3.3e12, 3.3e12, 3.3e12, 3.3e12 (from vibrations of 3.9, 3.9 and 6.1 THz at the site, and 4.7 and 6.0 THz across the saddle)", "note": "The barrier is under 3 kT from 250 °C in r²SCAN+rVV10 and RPBE, and from 400 °C in PBEsol. The motion is then no longer by separate hops, and the rate is only a scale.", "r²SCAN+rVV10": "1.9e10, 5.4e10, 1.8e11, 3.4e11", "PBEsol": "1.2e10, 3.7e10, 1.3e11, 2.7e11", "RPBE": "7.3e10, 1.6e11, 3.7e11, 6.0e11", "fastest_over_slowest": "6, 4.2, 2.8, 2.2"}}, "routes_in_r²SCAN+rVV10": {"barrier for hopping, in the easiest direction": "Routes of this height span the whole plane. On the corrected potential one of them has 2 moves, of 1.6 and 1.7 Å, and advances by (-1.4, 2.5) Å."}, "sites_and_saddles_in_r²SCAN+rVV10": {"lowest site": {"place": "an fcc hollow (above no atom of the second layer)", "nearest_neighbours_A": "3 Au at 2.48", "height_over_the_clean_slab's_outermost_atom_A": 1.8, "most_displaced_atom_of_the_slab": "Au, by 0.08 Å", "adatom's_Bader_charge_e": 0.42, "adatom's_Hirshfeld_moment_muB": 1.13, "cell's_moment_muB": 0.78, "change_in_the_work_function_eV": -0.47, "atoms_around_the_adatom_A": "Ni 0.00 0.00 0.00; Au 1.49 -0.86 -1.78; Au 0.00 1.72 -1.78; Au -1.49 -0.86 -1.78; Au 2.86 1.65 -1.78; Au -2.86 1.65 -1.79; Au 0.00 -3.31 -1.78"}, "saddle of the hop": {"energy_over_the_lowest_site_eV": 0.132, "place": "a bridge", "nearest_neighbours_A": "1 Au at 2.44, 1 Au at 2.45, 1 Au at 2.78, 1 Au at 2.91", "height_over_the_clean_slab's_outermost_atom_A": 1.77, "most_displaced_atom_of_the_slab": "Au, by 0.22 Å", "adatom's_Bader_charge_e": 0.41, "adatom's_Hirshfeld_moment_muB": 1.14, "cell's_moment_muB": 1.07, "change_in_the_work_function_eV": -0.44, "adatom's_rough_share_of_the_motion_along_the_path": 0.89, "atoms_around_the_adatom_A": "Ni 0.00 0.00 0.00; Au 0.86 1.33 -1.85; Au -0.73 -1.43 -1.85; Au -1.99 1.13 -1.57; Au 2.11 -1.23 -1.58; Au -0.66 3.71 -1.75; Au -3.56 -1.30 -1.75"}, "other site 1": {"energy_over_the_lowest_site_eV": 0.043, "place": "an hcp hollow (above an atom of the second layer)", "nearest_neighbours_A": "3 Au at 2.48", "height_over_the_clean_slab's_outermost_atom_A": 1.82, "most_displaced_atom_of_the_slab": "Au, by 0.08 Å", "adatom's_Bader_charge_e": 0.42, "adatom's_Hirshfeld_moment_muB": 1.14, "cell's_moment_muB": 0.87, "change_in_the_work_function_eV": -0.47, "atoms_around_the_adatom_A": "Ni 0.00 0.00 0.00; Au 0.00 -1.72 -1.79; Au 1.49 0.86 -1.79; Au -1.49 0.86 -1.79; Au 2.87 -1.65 -1.79; Au 0.00 3.31 -1.79; Au -2.87 -1.66 -1.79"}}, "clean_surface": {"work_function_eV": {"r²SCAN+rVV10": 5.19, "PBEsol": 5.24, "RPBE": 4.95}, "top_layer's_d_band_centre_from_the_Fermi_level_eV": {"r²SCAN+rVV10": {"Au": -3.74}}}, "free_atom": {"moment_muB": {"r²SCAN+rVV10": 2.0, "PBEsol": 2.0, "RPBE": 2.0}}, "run_times": ["r²SCAN+rVV10 relaxation of a bulk metal in the DFT code (1 atoms): 8 s on 8 vCPUs (AMD EPYC).", "r²SCAN+rVV10 relaxation of a clean slab (64 atoms): 371 s on 16 vCPUs (AMD EPYC).", "search for sites and paths on the learned potential PET-OMat-S v1.0.0 (65 atoms): 110 s on 8 vCPUs (AMD EPYC).", "r²SCAN+rVV10 single points that steer the search in the DFT code, 5 runs (65 atoms): 20 to 25 s each on one H100.", "search for sites and paths on the learned potential PET-OMat-S v1.0.0, corrected to the DFT points so far, 2 runs (65 atoms): 138 to 193 s each on 8 vCPUs (Intel Xeon).", "r²SCAN+rVV10 points that settle a minimum, and its search for lower states, in the DFT code, 2 runs (65 atoms): 51 to 65 s each on one H100.", "r²SCAN+rVV10 points that settle a saddle, and its search for lower states, in the DFT code (65 atoms): 141 s on one H100.", "r²SCAN+rVV10 single point of a clean slab, with the search for lower states, in the DFT code (64 atoms): 26 s on one H100.", "r²SCAN+rVV10 states of a free atom in the DFT code (1 atoms): 150 s on 8 vCPUs (AMD EPYC).", "r²SCAN+rVV10 single points for the adatom's vibrations in the DFT code, 2 runs (65 atoms): 62 to 85 s each on one H100.", "PBEsol relaxation of a bulk metal in the DFT code (1 atoms): 7 s on 8 vCPUs (AMD EPYC).", "PBEsol relaxation of a clean slab, 2 runs (64 atoms): 19 to 300 s each on 16 vCPUs (AMD EPYC).", "PBEsol single point of a clean slab, with the search for lower states, in the DFT code (64 atoms): 300 s on 16 vCPUs (AMD EPYC).", "PBEsol states of a free atom in the DFT code (1 atoms): 58 s on 8 vCPUs (AMD EPYC).", "PBEsol points that settle a minimum, and its search for lower states, in the DFT code, 2 runs (65 atoms): 29 to 32 s each on one H100.", "PBEsol points that settle a saddle, and its search for lower states, in the DFT code (65 atoms): 44 s on one H100.", "RPBE relaxation of a bulk metal in the DFT code (1 atoms): 7 s on 8 vCPUs (AMD EPYC).", "RPBE relaxation of a clean slab, 2 runs (64 atoms): 24 to 245 s each on 16 vCPUs (AMD EPYC).", "RPBE single point of a clean slab, with the search for lower states, in the DFT code (64 atoms): 828 s on 16 vCPUs (Intel Xeon).", "RPBE states of a free atom in the DFT code (1 atoms): 18 s on 8 vCPUs (AMD EPYC).", "RPBE points that settle a minimum, and its search for lower states, in the DFT code, 2 runs (65 atoms): 28 to 30 s each on one H100.", "RPBE points that settle a saddle, and its search for lower states, in the DFT code (65 atoms): 40 s on one H100."]}